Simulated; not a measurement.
{"formula": "Pd2SnSi", "space_group": "P2_1/m", "property": "Bader charges", "method": {"name": "r²SCAN, with Bader's analysis of the density", "program": "our DFT code", "known_error": "In our tests on over 100 crystals, our DFT code's and VASP's mean charges of an element differed by 0.01 e in the median, and by about 0.3 e at most, in perchlorates, where our DFT code's match a calculation with all the electrons."}, "notes": ["Sites are numbered by element in the order of the structure's list, and are given only where an element's atoms differ by 0.05 e or more.", "A Bader charge is not an oxidation state: in a salt it's usually smaller, and in an alloy it also counts how the atoms share the space.", "Our own script averages the atoms' charges, and gives any maximum of the density on a bond between two like atoms of a non-metal or metalloid to those atoms.", "Electrons between the atoms, as in an electride, count as an atom's unless the density has a maximum there.", "The values leave out spin–orbit coupling.", "The remaining notes are on the crystal's structure and ground state.", "r²SCAN puts grey tin, the reference for Sn, about 0.1 eV per atom too far below white tin, the metal (against the real difference in Mehl et al., arXiv:2010.07168). So a metal's formation energy can be about 0.1 eV too high for each Sn atom, as our fit to measured intermetallics also finds, with a wide scatter. That changes its energy above the hull only where elemental Sn is a competing phase."], "values": {"mean_charges_e": {"Pd": -0.63, "Sn": 0.53, "Si": 0.72}, "charges_of_unlike_sites_e": {"Pd1": -0.71, "Pd2": -0.54}, "mean_basin_volumes_Å3": {"Pd": 18.3, "Sn": 19.7, "Si": 13.1}}, "structure": {"cell": {"a": 5.802, "b": 3.678, "c": 6.506, "beta": 90.04}, "sites": [["Pd", "2e", 0.0078, 0.25, 0.2401], ["Pd", "2e", 0.4884, 0.25, 0.3284], ["Sn", "2e", 0.2981, 0.25, 0.9166], ["Si", "2e", 0.8015, 0.25, 0.5748]], "relaxed_in": "r²SCAN", "starting_structure": "a calculated one from the Open Quantum Materials Database"}, "ground_state": {"method": "r²SCAN", "program": "our DFT code", "energy_above_hull_meV_per_atom": 33, "magnetic_order": "none"}, "run_times": {"this_property": ["Our DFT code, r²SCAN single point with Bader charges (8 atoms, 616 k-points): 16 s on 16 vCPUs (Intel Xeon)."]}}